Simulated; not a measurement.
{"formula": "Ag3ZnGa7", "space_group": "C2/m", "property": "optical response and colour of a metal", "method": {"name": "r²SCAN", "program": "dft", "known_error": "In our tests on 21 metals, its reflectance near 633 nm missed the measured one by 4 percentage points in the median, but by 19 to 28 in copper, TiN and AuAl₂, and in an earlier test by 38 in VN."}, "notes": ["The spectrum is that of independent particles, without local fields or spin–orbit coupling. The free electrons' damping isn't calculated, but taken as 0.1 eV. The transitions between bands are smeared by 0.1 eV, and their lifetimes, which would smooth peaks and dips, are left out.", "A reflectance is a flat surface's at normal incidence, and the colour is that of its mirror reflection in daylight. They and ε are means over polarisations. The film is free-standing and has that mean ε, and the sunlight is AM1.5G. The sphere is far smaller than the wavelength, and a value for a range is a mean over photon energy.", "r²SCAN puts the filled d bands of Ag too high, so any transitions from them begin too low, in a true metal by some tenths of an eV.", "The lowest plasmon is taken as the first energy at which ε₁ rises through zero with an ε₂ under 2, or under 5 if that zero is sharp. The strongest peak of energy loss can lie far higher. Over 8 eV ε₁ often grazes zero, so the plasmon can be many eV wide, and another zero could have counted. Its energy hasn't been tested against measurement."], "structure": {"cell": {"a": 9.859, "b": 8.408, "c": 5.513, "beta": 117.82}, "sites": [["Ag", "2a", 0, 0, 0], ["Ag", "4h", 0, 0.1698, 0.5], ["Zn", "2b", 0, 0.5, 0], ["Ga", "2d", 0, 0.5, 0.5], ["Ga", "4i", 0.2447, 0, 0.9629], ["Ga", "8j", 0.1843, 0.2484, 0.2377]], "relaxed_in": "r²SCAN", "starting_structure": "a calculated one from the Alexandria database"}, "values": {"unscreened_plasma_energy_of_free_electrons_eV": 6.21, "least_unscreened_plasma_energy_over_polarisations_eV": 5.59, "polarisation_of_plasmon_and_onset": "in the direction in which the crystal conducts best", "lowest_plasmon_eV": 12.4, "interband_onset_eV": null, "reflectance_percent": {"450 nm": 77, "550 nm": 78, "633 nm": 78, "650 nm": 77}, "permittivity_at_633_nm": {"ε1": -26, "ε2": 28}, "interband_ε2": {"0.5 eV": 142, "0.75 eV": 97, "1 eV": 62, "1.25 eV": 51, "1.5 eV": 39, "2 eV": 26, "3 eV": 10, "5 eV": 3.6}, "plasmonic_quality_−ε1/ε2_at_633_nm": 0.91, "colour_CIELAB": {"L*": 91, "a*": 0, "b*": 1, "C*": 1}, "sunlight_absorbed_by_an_opaque_piece_percent": 21, "daylight_through_a_10_nm_film_percent": 14, "width_of_hyperbolic_range_eV": 0.0, "absorption_of_a_small_sphere_in_water_um2_per_um3": {"400 to 700 nm": 8.2, "700 to 1350 nm": 2.2}, "mean_interband_ε2_from_800_to_2500_nm": 73}, "ground_state": {"method": "r²SCAN", "program": "dft", "energy_above_hull_meV_per_atom": 123, "magnetic_order": "none"}, "notes_on_the_results": {"notes": ["The free electrons' plasma energy is 6.21 eV (6.8 along c, 6.2 perpendicular to the bc plane and 5.6 along b). The plasmon is given for light polarised in the direction in which the crystal conducts best. With the transitions between bands, the lowest plasmon lies at 12.40 eV, where that polarisation's ε₁ rises through zero and ε₂, with the free electrons' part, is 0.66.", "For light polarised in the direction in which the crystal conducts best, the ε₂ of the transitions between bands is already over 1 at 0.3 eV, the lowest energy that is looked at, so no onset is given. A clear window, in which it stays under 1 just above the plasmon, is looked for only where the plasmon lies under 5 eV.", "At 633 nm, depending on the polarisation, the reflectance runs from 74 to 84%, a contrast of 10 points.", "The absorption of a small sphere of it in water has no strong, clear peak between 0.5 and 5 eV, but rises to 132 μm² per μm³ by 5 eV. The sphere's plasmon needs ε₁ near −3.5 and a small ε₂."]}, "run_times": {"this_property": ["r²SCAN single point with independent-particle optics (11 atoms, 320 k-points, 80-point k-mesh for the optics, 143 bands, k·p interpolation between the k-points): 67 s on 16 vCPUs (Intel Xeon)."]}}